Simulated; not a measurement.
{"formula": "Cs2K2IrO4", "space_group": "C2/m", "property": "refractive index and optical absorption", "method": {"name": "r²SCAN by independent particles, moved to HSE06's gap, without excitons, local fields, phonons or spin–orbit coupling", "program": "dft", "known_error": "We have no test on magnets, and in our tests on 54 other crystals with direct gaps over 1.2 eV, it missed the refractive index measured below the gap by 3% on average."}, "notes": ["Spin–orbit coupling, which is left out, may change the gap and this spectrum.", "The onsets share the error of HSE06's gap. In our one test on a magnet of a 4d or 5d metal HSE06's gap was about 2 eV wider than the measured one, and in 44 magnetic insulators of 3d metals it missed by 0.7 eV on average.", "The remaining notes are on the crystal's structure and ground state.", "With spin–orbit coupling a gap in r²SCAN is usually too narrow, so it needn't be nearer the real one than the gap without.", "The magnetic orders were compared without spin–orbit coupling, which is strong on Ir, and can change which is lowest.", "r²SCAN can choose the wrong magnetic order, or give one to a crystal that really has none."], "caution": "Some of these results are doubtful; see the notes after them.", "values": {"refractive_index_at_long_wavelengths": 1.91, "electronic_permittivity": 3.63, "refractive_index_at_589_nm": 2.0, "refractive_index_at_589_nm_by_polarisation": {"at 32° from c": 1.82, "at 52° from a": 2.07, "along b": 2.09}, "birefringence_at_long_wavelengths": 0.226, "birefringence_at_589_nm": 0.273, "abbe_number": null, "onset_of_direct_absorption_at_1_per_μm_eV": 2.4, "onset_above_band_gap_eV": 0.04, "onset_of_direct_absorption_at_10_per_μm_eV": 3.94, "direct_absorption_at_589_nm_per_μm": 0, "efficiency_of_an_ideal_solar_cell_0.5_μm_thick_by_direct_absorption_percent": 6.8}, "structure": {"cell": {"a": 10.322, "b": 6.541, "c": 6.186, "beta": 110.52}, "sites": [["Cs", "4i", 0.3869, 0, 0.1772], ["K", "4i", 0.2011, 0, 0.5862], ["Ir", "2a", 0, 0, 0], ["O", "8j", 0.1136, 0.2064, 0.1968]], "relaxed_in": "r²SCAN", "starting_structure": "a calculated one, made by putting other elements into a structure from the Materials Project or the Crystallography Open Database and relaxing it with the learned potential PET-OMat"}, "ground_state": {"method": "r²SCAN", "program": "dft", "energy_above_hull_meV_per_atom": 5, "magnetic_order": "antiferromagnetic"}, "notes_on_the_results": {"notes": ["Every transition is moved up by 1.32 eV, which makes the least direct gap 2.40 eV, as in HSE06. The band gap in HSE06 is 2.36 eV, and without phonons nothing is absorbed between the two.", "The transition across r²SCAN's least direct gap is forbidden or nearly so: its Kane energy 2|p|²/m is under 0.01 eV. No transition at that point up to 3.0 eV higher has a mean Kane energy of 1 eV.", "The polarisations' onsets lie close together: their spread, from where one reaches 1 per μm to where all do, is 0.02 eV.", "Up to 9 eV, the mean ε₂, smoothed by 0.1 eV, has 5 peaks, of which the lowest in energy and the most prominent are 0.43 at 2.9 eV, 4.1 at 4.1 eV, 4.2 at 4.5 eV and 2.1 at 6.9 eV.", "The mean index doesn't rise from 656 nm to 486, where it is 1.97 and 1.96, so it has no Abbe number.", "Sunlight (AM1.5G) offers 8.1 mA/cm² above the band gap of 2.36 eV, of which a film 500 nm thick on a mirror, with no reflection at its front, absorbs 3.6. With only the radiative loss of a perfect absorber with that gap, a film's efficiency would be 6.8%. That is as uncertain as the absorption near the edge.", "The shift exceeds the gap that it corrects, so the strength of the absorption near the edge is uncertain. Where that absorption is strong, the index is uncertain too, even at long wavelengths. In a magnet one shift for all transitions is crude, and those within an ion's own shell, which colour many such crystals, are missing. If p, d or f levels of Ir form a band edge, spin–orbit coupling mixes them, which can brighten a weak or forbidden transition, though not one that parity forbids.", "The remaining notes are on the crystal's structure and ground state.", "Without a U, the gap in r²SCAN of a compound with moments on an open d shell can be several times too narrow."]}, "run_times": {"this_property": ["HSE06 single point with band energies (18 atoms, 24 k-points, bands at 4 k-points, spin-polarised): 41 s on 16 vCPUs (AMD EPYC).", "r²SCAN single point with independent-particle optics (18 atoms, 98 k-points, 161 bands, k·p interpolation between the k-points, spin-polarised): 85 s on 16 vCPUs (Intel Xeon).", "r²SCAN single point with independent-particle optics (18 atoms, 98 k-points, 1 k-point for the optics, 36 empty bands, spin-polarised): 51 s on 16 vCPUs (Intel Xeon).", "Together these used 47 vCPU-minutes."]}}